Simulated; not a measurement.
{"step": "Ru(chd)(CO)3* → Ru(chd)(CO)2* + CO*", "covered_by": "NH*, 6 in the cell, or 3.8 a nm²", "abbreviations": {"chd": "1,3-cyclohexadiene, C6H8"}, "face": "Ru(0001)", "about": "Part of a network of reactions for the thermal atomic layer deposition of Ru on itself. The slab was cut from the crystal at rev-vdW-DF2's lattice (a = 2.711, c = 4.276 Å), and is 6.4 Å thick, with its lowest 50% of atoms held. In rev-vdW-DF2's tests of this slab with Cl, CO and an adatom, a finer k-mesh than the energies' moved an energy of adsorption by up to 0.01 eV (0.5%), a wider cell (where the site was the same) by 0.01 eV (0.6%), and more held layers by 0.07 eV (3.3%), where the percentages are of those energies' mean size.", "method": "Plane-wave PAW DFT in our DFT code. rev-vdW-DF2 made the structures and vibrations, from starts that learned potentials proposed, and r²SCAN+rVV10, optB88-vdW and RPBE are single points on those structures. optB88-vdW is close kin to rev-vdW-DF2, so their agreement shows little. RPBE has no dispersion, so it binds large fragments too weakly, to the slab and to each other. A star marks what is adsorbed. Energies are electronic, with no zero-point energy unless they say so. PET-MAD ran with D3 dispersion. The slab is Ru100, with its lowest 50 atoms held, in a cell of 1.59 nm² by 25 Å, with a dipole correction. Its k-mesh is 2×2 shifted for structures and 3×3 shifted for energies, which are extrapolated from a Gaussian smearing of 0.2 eV. Each energy had a search for lower electronic states. rev-vdW-DF2's also tested for a magnet, and the other methods have spin only where it found one. In a bond or a structure the slab's atoms are marked (s) and the layer's (l), and z is from the slab's highest atom under the layer alone. Atoms count as bonded within 1.22 times the sum of their covalent radii plus 0.1 Å, and hollows of different stacking aren't told apart. Wavenumbers are with the slab held still, so by the reduced mass the stretch of a bond to one of its atoms is too low, by up to about half where that atom is much the lighter. The layer is held still too, so the stretch of a heavy atom's bond to one of its light atoms can be several times too low. The layer's copies are spectators, and whatever the equation names is added to them. Every structure has that same count, which stay whole on the slab but are arranged anew, and its energy is taken against the layer alone, as its own search arranged it, which needn't be the lowest way. What is added can squeeze the spectators into the rest of a small cell, which can cost more than on a wide face at this coverage. Only a metal atom that is added, bare or in a complex, may bond to spectators, and not if one of its ligands is their like. Any other bond to one counts as another species, and so as another step. Whether such a layer would form, or last at a process's temperature, isn't tested here. Each reactant and product is at its lowest found, in a cell of its own with the whole layer. But Ru(chd)(CO)3* was sought by landing the free molecule, so a lower form may lie behind a barrier. A path may pass through such a form, and the values still count from the given one.", "the_layer_alone_in_rev-vdW-DF2": {"copies_by_their_bonds": {"N to 3 Ru": 6}}, "search": "The learned potential PET-MAD began 18 scans and 40 guesses with the bonds half made, tried tops in 80 further arrangements of the spectators, and refined the lowest. DFT tried 4 of its lowest paths, and a lower one may exist. Moves between sites, of the spectators too, are taken to be faster than the step.", "known_errors": ["Against 15 barriers of small molecules on Ru, Rh, Ir and NiAl, derived from measurements (three are those of functionals that match molecular beams, one of them RPBE), the mean absolute error was 0.41 eV (46% of the mean size) in rev-vdW-DF2, 0.50 (55%) in r²SCAN+rVV10, 0.35 (39%) in optB88-vdW and 0.16 (18%) in RPBE. On average rev-vdW-DF2 put the 7 from the gas 0.56 eV (77%) too low, the 5 splittings on the surface 0.29 eV (31%) too low and the 3 recombinations 0.28 eV (22%) too high. In rev-vdW-DF2, 29 differences between them of over 0.2 eV (0.87 on average) were 58% off, and 86% had the right sign. So rev-vdW-DF2 missed our pass mark (0.2 eV and 25%, with differences under 50% off and 85% right in sign). RPBE met it. Trends between faces are barely tested. No measured case had a halogen, a precursor or a large ligand, or was on Mo or a silicide.", "In all 26 whole reactions that were checked against tabulated enthalpies (of metal halides, carbonyls and RuO₄), all four methods put the way from the gaseous precursor to the film too far uphill, by a mean 1.6 to 1.9 eV a molecule (47% to 57% of the mean size). Their spread doesn't show this error, and how it's shared among the steps is unknown.", "That check is of clean faces. Among spectators only two values were checked, water's binding among O on Ru and CO's barrier to burning among O on Rh (with 0.44 of a layer, against the measured 0.5), and the mean absolute error was 0.18 eV (20% of the mean size) in rev-vdW-DF2, 0.33 (37%) in r²SCAN+rVV10, 0.18 (21%) in optB88-vdW and 0.27 (30%) in RPBE. These are too few for a pass.", "A lower arrangement may exist. A fragment that is no step's reactant has seldom had such a start.", "Of 161 random states and tops on covered faces, a search twice as long from another seed found one lower by over 0.1 eV for 29 (18%), by 1.12 eV at most, and only a higher one for 25. It found one for 1 of the 2 that had none.", "In 14 random cases with no spin in the narrower cells, VASP's r²SCAN+rVV10 gave the saddles' heights over their two ends within 0.008 eV of this program's on average (1.0% of their mean size), and 0.04 eV at worst."], "outcome": "The top is a saddle that was converged on DFT's forces, with a negative curvature along its mode. DFT relaxations from its two sides gave the structures before and after it. Those could stop at 0.05 eV/Å, so either may be a shelf and no true minimum.", "top_above_the_reactants_eV": {"covered": {"rev-vdW-DF2": 0.07, "r²SCAN+rVV10": 0.07, "optB88-vdW": 0.05, "RPBE": 0.01, "range": "0.06 eV, of values near zero (0.02 eV without RPBE)"}, "clean": {"rev-vdW-DF2": 0.2, "r²SCAN+rVV10": 0.23, "optB88-vdW": 0.11, "RPBE": 0.14}}, "top_above_the_free_molecule_eV": {"covered": {"rev-vdW-DF2": -3.17, "r²SCAN+rVV10": -3.72, "optB88-vdW": -2.95, "RPBE": -0.53, "range": "3.19 eV, 123% of their mean size (0.77 eV without RPBE)", "signs": "agree"}, "clean": {"rev-vdW-DF2": -3.53, "r²SCAN+rVV10": -4.16, "optB88-vdW": -3.34, "RPBE": -1.05}}, "rise_of_the_top_from_the_clean_face_eV": {"rev-vdW-DF2": 0.36, "r²SCAN+rVV10": 0.44, "optB88-vdW": 0.39, "RPBE": 0.52, "range": "0.16 eV, 37% of their mean size (0.08 eV without RPBE)", "signs": "agree"}, "entrance": "PET-MAD pressed the molecule through the layer onto the slab and lifted it off in several ways, and DFT relaxed only the highest point of the lowest one or two, with the height of its centre held and springs that keep its bonds from stretching far, which can raise it. A point whose layer then moved by over 0.8 Å is passed over, so the easiest way in may be lower. It lay 3.8 Å from the slab, and at -0.43 eV against the free molecule in rev-vdW-DF2. So no clear barrier over the gas was seen, but the potential may hide one further in.", "rates": {"about": "By transition-state theory, at kT/h over the highest in free energy of the top and the two sides, with no tunnelling, diffusion or count of equivalent paths. Where two fragments meet, a constant is per site, and is to be multiplied by both coverages. The adsorbate's atoms vibrate harmonically on a rigid slab, with imaginary modes and those under 50 cm⁻¹ raised to that, which understates the entropy of what is loosely bound. They leave out the layer's own vibrations and the entropy of its arrangements. The products apart have no energy here, so no rise to them is counted.", "°C": [200, 300, 400], "forward": {"rev-vdW-DF2_zero_point_change_to_the_top_eV": -0.01, "rev-vdW-DF2_prefactor_over_the_top_at_300_°C_per_s": "7.3e+12", "log10_rate_constant_per_s": {"rev-vdW-DF2": [12.2, 12.3, 12.4], "r²SCAN+rVV10": [12.2, 12.4, 12.5], "optB88-vdW": [12.5, 12.6, 12.6], "RPBE": [12.8, 12.9, 12.9], "range": [0.6, 0.6, 0.5], "range_without_RPBE": [0.3, 0.3, 0.2]}}, "from_the_gas": {"about": "Of an ideal gas that is trapped at every collision, and then either leaves or takes this step, on 15 sites a nm². It assumes a free way to where the path begins, which may be a ready hole in the layer, so the real chance may be orders of magnitude lower.", "collisions_per_site_and_s_at_10_Pa": [5000.0, 4500.0, 4200.0], "log10_chance_per_collision_if_the_way_in_is_free": {"rev-vdW-DF2": [0.0, 0.0, 0.0], "r²SCAN+rVV10": [0.0, 0.0, 0.0], "optB88-vdW": [0.0, 0.0, 0.0], "RPBE": [-1.9, -2.9, -3.5], "range": [1.9, 2.9, 3.5], "range_without_RPBE": [0.0, 0.0, 0.0]}}}, "in_rev-vdW-DF2": {"apart": {"Ru(chd)(CO)3*": "Ru to 3 Ru; C to 3 Ru (×3); O to 1 Ru (×3)"}, "along_the_path": {"before": {"eV_against_the_top_on_the_structures_mesh": -0.07, "parting_Ru1–C16_Å": 2.3, "bonded": "Ru to 3 Ru; C to 3 Ru (×3); O to 1 Ru (×3)"}, "top": {"eV_against_the_top_on_the_structures_mesh": 0.0, "parting_Ru1–C16_Å": 2.67, "bonded": "Ru to 3 Ru; C to 3 Ru (×3); O to 1 Ru (×2)"}, "after": {"eV_against_the_top_on_the_structures_mesh": -0.46, "parting_Ru1–C16_Å": 3.73, "bonded": "Ru to 3 Ru; C to 3 Ru (×3); O to 1 Ru (×2)"}}, "at_the_top": {"bonds_to_the_slab_Å": {"Ru1–Ru(s)": [2.68, 2.71, 2.9], "C16–Ru(s)": [1.94, 2.21, 2.51], "C18–Ru(s)": [2.14, 2.25, 2.29], "O19–Ru(s)": [2.18], "C20–Ru(s)": [2.1, 2.27, 2.3], "O21–Ru(s)": [2.22]}, "own_bonds_Å": {"Ru1–C2": 2.19, "Ru1–C4": 2.16, "C2–C4": 1.43, "Ru1–C6": 2.21, "C4–C6": 1.43, "C6–C8": 1.51, "C8–C11": 1.54, "Ru1–C14": 2.28, "C2–C14": 1.42, "C11–C14": 1.51, "C16–O17": 1.21, "Ru1–C18": 1.99, "C18–O19": 1.25, "Ru1–C20": 2.03, "C20–O21": 1.25}, "bader_charge_e": -1.35, "bader_charges_e": {"Ru1": 0.62, "C2": -0.1, "C4": -0.11, "C6": -0.08, "C8": 0.06, "C11": 0.06, "C14": -0.1, "C16": 0.54, "O17": -1.11, "C18": 0.41, "O19": -1.08, "C20": 0.41, "O21": -1.09}, "work_function_eV": {"the_layer_alone": 4.18, "with_it": 3.98}, "wavenumbers_cm-1": "113i 56 70 73 109 111 139 141 165 176 207 228 261 273 281 297 318 346 365 388 402 414 428 449 466 528 543 550 604 777 813 827 842 874 894 936 981 1002 1005 1053 1110 1128 1171 1218 1251 1303 1323 1393 1403 1411 1416 1432 1445 1454 1620 2901 2915 2975 2995 3042 3046 3092 3107", "to_the_nearest_spectators_Å": ["C18–N(l) 3.06", "H15–H(l) 3.35", "O17–N(l) 3.51"], "structure_Å": "Ru1 0.00 0.00 2.17; C2 -1.16 -0.51 3.95; H3 -1.89 -1.32 3.86; C4 0.23 -0.80 4.16; H5 0.59 -1.82 4.25; C6 1.09 0.34 4.06; H7 2.16 0.14 4.01; C8 0.69 1.66 4.69; H9 0.95 1.62 5.76; H10 1.29 2.47 4.25; C11 -0.81 1.95 4.49; H12 -0.95 2.91 3.98; H13 -1.32 2.02 5.46; C14 -1.47 0.85 3.69; H15 -2.47 1.06 3.30; C16 -1.26 -2.25 1.46; O17 -1.10 -3.06 2.34; C18 0.26 1.86 1.51; O19 0.36 3.00 2.00; C20 1.74 -0.81 1.53; O21 2.77 -1.31 2.05; Ru(s) 0.54 -1.41 -0.08; Ru(s) -0.90 1.08 -0.11; Ru(s) 1.82 0.98 0.14; Ru(s) -0.82 -3.71 -0.13; Ru(s) -2.18 -1.29 0.04; Ru(s) 0.48 3.43 -0.14; Ru(s) 3.23 -1.39 -0.13; N(l) 3.31 1.84 1.22; H(l) -3.59 4.01 2.17; N(l) -3.54 -5.25 1.10"}}, "run_times": ["a search for a fragment's layers with the learned potential PET-MAD (162 atoms): 2,599 s on 16 vCPUs (AMD EPYC).", "anneals by molecular dynamics, and relaxations with a learned potential, and not DFT (112 atoms): 93 s on one shared H100.", "relaxations with a learned potential, and not DFT (112 atoms): 1 s on one shared H100.", "rev-vdW-DF2 relaxation of a slab in our DFT code, 4 runs (112 atoms): 84 to 139 s each on 16 vCPUs (AMD EPYC).", "rev-vdW-DF2 single point on a slab in our DFT code, with a search for lower electronic states, 4 runs (112 to 133 atoms): 97 to 1,168 s each on 16 vCPUs (AMD EPYC).", "a search for a fragment's poses with the learned potential PET-MAD (121 atoms): 662 s on 16 vCPUs (AMD EPYC).", "a search for a step's saddles with the learned potential PET-MAD, 3 runs (121 to 133 atoms): 1,128 to 2,386 s each on 16 vCPUs (AMD EPYC).", "a search for a fragment's poses among spectators with the learned potential PET-MAD (133 atoms): 1,433 s on 16 vCPUs (AMD EPYC).", "rev-vdW-DF2 search for a saddle and its ends in our DFT code, with the learned potential PET-MAD choosing the steps (133 atoms): 5,933 s on 16 vCPUs (Intel Xeon).", "r²SCAN+rVV10 single point on a slab in our DFT code, with a search for lower electronic states, 2 runs (112 to 133 atoms): 444 to 1,109 s each on 16 vCPUs (AMD EPYC, Intel Xeon).", "optB88-vdW single point on a slab in our DFT code, with a search for lower electronic states, 2 runs (112 to 133 atoms): 148 to 195 s each on 16 vCPUs (AMD EPYC, Intel Xeon).", "RPBE single point on a slab in our DFT code, with a search for lower electronic states, 2 runs (112 to 133 atoms): 122 to 173 s each on 16 vCPUs (AMD EPYC, Intel Xeon).", "rev-vdW-DF2 force constants of an adsorbate by finite differences in our DFT code, 4 runs (133 atoms): 1,187 to 1,843 s each on 16 vCPUs (AMD EPYC, Intel Xeon)."]}